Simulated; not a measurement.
{"material": "amorphous SiO₂/largely crystalline HfO₂ with an oxide layer of Gd", "family": "dipole layers between amorphous silica and largely crystalline hafnia", "design": {"dopant": "Gd", "codopant": null, "share": 50}, "added_cations_1e14_per_cm2": {"Gd": 7.26}, "method": "Learned potentials made this structure. NEP89 quenched the two films, and PET-MAD relaxed them, and then, with every mass set to 25 u, melted the middle of the stack at 5000 K, held it at 3200 K for 4.5 ps, cooled it to 1400 K in 9 ps and then to 100 K, and relaxed it. r²SCAN in VASP at 420 eV (PAW, Γ point, dipole correction) then relaxed it for up to 12 steps, towards 0.12 eV/Å. Atoms tagged 0 stayed where the potentials put them, and those tagged 2 moved as one body. A threshold shift is the vacuum step of a blank, which is the same stack with a layer of HfO₂, less this stack's. The learned potential is poor for open 4f shells, so it melted Y in place of Gd, and only the DFT relaxation tells the two apart. There Gd is trivalent, with its 4f electrons held in the core, so their levels are left out of the gap. Our DFT code has no PAW file of Eu, Gd or Yb with 4f in the core, so VASP calculated these cells. The undoped ones are our DFT code's.", "check_against_measurements": "This method missed its check: for six elements, differences between mean shifts were 0.32 V off, where 0.25 was allowed and predicting no change gives 0.44. That supports a large change's direction, and not its size. The other quantities are unchecked. Measured with Gd alone, in other stacks: about −0.35 V from a cap of unknown dose, though +0.11 V without the gate's silicon overlayer (Caraveo-Frescas et al., Applied Physics Letters, 2012).", "limits": "There is no silicon channel, gate metal or fixed charge, and the layer was put at the interface by hand. The potentials have no explicit long-range electrostatics. PET-MAD's energies favour large dipoles more than r²SCAN's do, so it probably exaggerates differences between layers. The slab's free faces can set its gap. The melt's height is fixed by an assumed volume for each oxide, which the added thickness mostly repeats.", "note": "This is one small glass. Its step scatters from glass to glass by 0.6 to 1.2 V, depending on the layer, so only the mean of many is a prediction. A state's shares are of its weight inside VASP's PAW spheres, and another division would give other shares.", "zero_of_the_shifts": "The blank only adds HfO₂ to HfO₂, which should shift nothing, yet its vacuum step lies 0.26 ± 0.05 V from that of the stack with no layer, for an unknown cause. So the zero of these shifts is unsure by about that much, and those from the blank were mostly more negative than the measured ones.", "threshold_shift_of_all_cells_V": {"mean": -0.396, "standard_error": 0.07, "cells": 127, "mean_from_the_stack_with_no_layer": -0.132}, "r2SCAN": {"vacuum_step_hafnia_less_silica_eV": -0.607, "slab_gap_eV": 3.83, "highest_filled_state_shares": {"O": 0.94, "Si": 0.0, "Hf": 0.02, "Gd": 0.04}, "lowest_empty_state_shares": {"O": 0.16, "Si": 0.01, "Hf": 0.49, "Gd": 0.34}, "threshold_shift_V": -0.776, "largest_force_left_eV_per_angstrom": 0.137, "dopants": {"Gd": {"effective_coordination_number": 5.39, "oxygen_bond_angstrom": 2.307, "share_of_its_oxygens_on_Si": 0.57, "share_of_its_oxygens_on_Hf": 0.53}}, "Si_O_Si_bridges": 40, "oxygens_on_one_Si": 16, "O_O_bonds": 0}, "structure_from_the_learned_potentials": {"cell_angstrom": [10.5, 10.5, 29.0], "elements": "O O O O O O O O Si O Si O O O Si O Si O O Si O Si O O Si Si Si O O O Si O O O Si O Si O O O Si O O O O O O O O Si Si Si Si O Si O O O O Si O O Si O Si O Si O O O Si Si Hf O O Hf Hf O O O O Hf O O O O O Hf O Hf O O O O Hf O O Hf O Hf O Hf O O O O O O Hf O O O O Hf Hf Hf O Hf O O Hf O O O Hf O Hf O O O Hf Hf O O Hf O Hf O O O Hf O Hf O Gd Gd Gd O Gd Gd O Gd O O O O Gd O O O O O Gd O", "tags": "00101010110110110010100000011110010101010110100010100010111100111010101121212222121221211112112121121212221122221211212211212212212211211112121111111111111111111111", "positions_angstrom": [[5.346, 7.885, 5.441], [6.791, 5.822, 5.842], [8.036, 9.114, 9.697], [0.037, 2.566, 6.657], [7.955, 6.974, 11.512], [3.437, 4.273, 8.076], [9.068, 4.973, 12.34], [1.665, 0.792, 5.689], [3.256, 7.353, 13.216], [7.767, 1.078, 10.607], [1.586, 2.216, 6.451], [7.43, 4.818, 10.051], [1.731, 9.671, 10.716], [2.336, 8.826, 7.188], [8.31, 0.207, 9.374], [1.736, 3.826, 9.695], [7.77, 0.373, 6.29], [4.191, 5.452, 5.818], [6.609, 4.659, 12.619], [1.474, 7.513, 7.664], [5.346, 2.32, 12.334], [8.383, 5.905, 6.111], [7.542, 0.557, 7.885], [5.347, 9.317, 7.638], [9.937, 8.491, 5.901], [5.214, 8.133, 8.752], [2.143, 9.734, 5.826], [1.105, 2.577, 14.267], [4.063, 7.782, 14.569], [3.866, 8.685, 9.555], [0.26, 10.304, 11.027], [5.153, 6.782, 7.837], [8.458, 3.424, 7.977], [0.46, 1.097, 12.078], [2.932, 2.97, 8.891], [2.391, 0.166, 13.734], [5.375, 6.476, 6.24], [6.775, 9.262, 12.084], [8.534, 5.994, 7.736], [3.757, 8.544, 12.199], [9.028, 3.075, 6.479], [4.069, 0.3, 11.308], [9.962, 5.023, 9.56], [8.937, 9.77, 5.991], [1.121, 5.679, 11.489], [9.098, 7.178, 5.365], [3.725, 9.862, 5.385], [1.899, 6.135, 6.884], [9.998, 0.241, 9.63], [8.52, 4.809, 8.847], [7.227, 8.327, 10.875], [2.922, 4.879, 6.645], [5.168, 9.394, 6.009], [10.449, 7.977, 7.356], [3.058, 0.402, 16.761], [0.84, 8.941, 5.122], [6.077, 7.638, 9.996], [2.763, 2.418, 12.34], [9.828, 9.328, 11.958], [1.662, 1.475, 13.16], [6.382, 10.398, 5.576], [2.355, 1.893, 7.838], [3.328, 9.399, 10.883], [4.016, 2.453, 9.948], [6.262, 3.214, 13.353], [8.192, 1.866, 5.782], [4.052, 1.907, 11.46], [2.261, 3.598, 5.854], [1.462, 6.776, 9.172], [8.988, 4.465, 5.627], [1.026, 5.309, 9.926], [7.713, 5.31, 11.571], [3.922, 2.366, 23.453], [6.413, 0.597, 20.157], [2.633, 4.119, 23.823], [3.797, 7.16, 16.756], [1.257, 4.117, 22.353], [0.135, 9.368, 22.056], [7.914, 5.861, 21.862], [7.909, 9.362, 21.861], [7.551, 10.144, 17.599], [3.919, 9.366, 23.453], [3.666, 8.12, 18.69], [5.388, 5.866, 22.055], [5.073, 7.616, 23.874], [4.193, 2.874, 19.1], [2.661, 9.366, 21.87], [2.281, 2.346, 19.238], [4.44, 5.605, 17.974], [9.705, 10.334, 17.698], [6.414, 2.824, 17.53], [7.879, 7.614, 23.814], [0.128, 5.673, 14.282], [5.752, 7.861, 16.7], [1.256, 7.618, 22.354], [8.323, 3.036, 19.335], [2.628, 0.616, 23.824], [2.464, 9.329, 19.62], [9.057, 8.352, 18.732], [3.925, 5.866, 23.451], [9.145, 0.271, 19.72], [6.508, 4.117, 22.348], [0.106, 1.807, 18.235], [10.32, 7.618, 23.878], [5.075, 4.116, 23.875], [2.631, 7.619, 23.826], [9.314, 1.135, 16.081], [0.942, 3.538, 20.119], [9.168, 9.366, 23.445], [2.665, 5.87, 21.869], [0.137, 2.368, 22.056], [5.384, 9.368, 22.058], [3.303, 9.377, 16.212], [9.169, 2.367, 23.446], [6.101, 2.479, 19.454], [9.865, 2.092, 20.115], [5.071, 0.617, 23.877], [0.438, 2.394, 16.272], [7.878, 0.618, 23.81], [10.318, 0.617, 23.874], [7.453, 8.504, 15.982], [7.231, 5.838, 18.049], [7.88, 4.119, 23.823], [6.459, 7.786, 20.151], [6.501, 0.618, 22.345], [7.911, 2.375, 21.862], [7.578, 9.427, 19.652], [0.14, 5.869, 22.061], [10.322, 4.115, 23.876], [1.368, 0.756, 20.282], [1.254, 0.617, 22.352], [9.169, 5.865, 23.448], [10.137, 5.529, 18.506], [4.225, 1.233, 15.973], [6.503, 7.618, 22.344], [1.29, 7.712, 20.169], [0.328, 7.371, 18.477], [3.119, 0.495, 18.382], [1.481, 0.588, 16.23], [2.663, 2.364, 21.871], [5.787, 6.072, 19.327], [5.385, 2.368, 22.057], [8.617, 4.499, 18.046], [6.221, 4.329, 20.219], [2.042, 4.784, 13.831], [7.139, 1.536, 15.929], [10.273, 6.964, 12.492], [6.77, 10.085, 14.808], [4.49, 9.899, 14.299], [1.193, 8.835, 15.449], [9.62, 8.922, 16.157], [8.085, 0.354, 12.578], [7.998, 7.003, 14.839], [5.72, 3.408, 14.854], [9.271, 3.783, 16.282], [1.642, 7.244, 16.874], [4.272, 3.7, 16.702], [1.666, 7.706, 13.534], [7.616, 2.312, 13.661], [0.952, 9.405, 18.226], [3.278, 5.301, 15.614], [2.156, 3.009, 17.256], [8.647, 5.016, 14.518], [3.516, 5.875, 12.757]]}, "structure_after_r2SCAN": {"cell_angstrom": [10.5, 10.5, 29.0], "elements": "O O O O O O O O Si O Si O O O Si O Si O O Si O Si O O Si Si Si O O O Si O O O Si O Si O O O Si O O O O O O O O Si Si Si Si O Si O O O O Si O O Si O Si O Si O O O Si Si Hf O O Hf Hf O O O O Hf O O O O O Hf O Hf O O O O Hf O O Hf O Hf O Hf O O O O O O Hf O O O O Hf Hf Hf O Hf O O Hf O O O Hf O Hf O O O Hf Hf O O Hf O Hf O O O Hf O Hf O Gd Gd Gd O Gd Gd O Gd O O O O Gd O O O O O Gd O", "tags": "00101010110110110010100000011110010101010110100010100010111100111010101121212222121221211112112121121212221122221211212211212212212211211112121111111111111111111111", "positions_angstrom": [[5.346, 7.885, 5.441], [6.791, 5.822, 5.842], [7.95, 9.114, 9.67], [0.037, 2.566, 6.657], [7.892, 6.986, 11.462], [3.437, 4.273, 8.076], [8.984, 4.95, 12.243], [1.665, 0.792, 5.689], [3.323, 7.249, 13.023], [7.785, 1.08, 10.595], [1.586, 2.216, 6.451], [7.373, 4.851, 9.974], [1.706, 9.674, 10.576], [2.336, 8.826, 7.188], [8.28, 0.2, 9.353], [1.739, 3.815, 9.699], [7.77, 0.373, 6.29], [4.191, 5.452, 5.818], [6.509, 4.657, 12.482], [1.474, 7.513, 7.664], [5.356, 2.216, 12.297], [8.383, 5.905, 6.111], [7.542, 0.557, 7.885], [5.347, 9.317, 7.638], [9.937, 8.491, 5.901], [5.214, 8.133, 8.752], [2.143, 9.734, 5.826], [1.092, 2.54, 14.075], [4.166, 7.722, 14.334], [3.809, 8.653, 9.445], [0.235, 10.269, 10.916], [5.153, 6.782, 7.837], [8.458, 3.424, 7.977], [0.42, 1.085, 11.93], [2.932, 2.97, 8.891], [2.341, 0.08, 13.527], [5.375, 6.476, 6.24], [6.71, 9.305, 12.064], [8.534, 5.994, 7.736], [3.715, 8.516, 12.053], [9.028, 3.075, 6.479], [4.08, 0.254, 11.188], [9.957, 5.006, 9.55], [8.937, 9.77, 5.991], [1.06, 5.644, 11.496], [9.098, 7.178, 5.365], [3.725, 9.862, 5.385], [1.899, 6.135, 6.884], [9.962, 0.178, 9.524], [8.52, 4.809, 8.847], [7.166, 8.348, 10.873], [2.922, 4.879, 6.645], [5.168, 9.394, 6.009], [10.449, 7.977, 7.356], [3.139, 0.385, 16.5], [0.84, 8.941, 5.122], [5.992, 7.647, 10.04], [2.767, 2.351, 12.199], [9.836, 9.293, 11.877], [1.643, 1.425, 12.997], [6.382, 10.398, 5.576], [2.355, 1.893, 7.838], [3.286, 9.382, 10.761], [4.072, 2.451, 9.882], [6.258, 3.213, 13.228], [8.192, 1.866, 5.782], [4.083, 1.857, 11.371], [2.261, 3.598, 5.854], [1.449, 6.761, 9.171], [8.988, 4.465, 5.627], [1.015, 5.297, 9.931], [7.631, 5.334, 11.492], [3.932, 2.294, 23.123], [6.44, 0.515, 19.85], [2.643, 4.047, 23.493], [3.843, 7.142, 16.483], [1.267, 4.045, 22.023], [0.145, 9.296, 21.726], [7.924, 5.789, 21.532], [7.919, 9.291, 21.532], [7.619, 10.12, 17.319], [3.929, 9.294, 23.123], [3.724, 8.107, 18.418], [5.398, 5.795, 21.725], [5.083, 7.544, 23.544], [4.196, 2.83, 18.89], [2.671, 9.294, 21.54], [2.302, 2.286, 18.998], [4.464, 5.609, 17.713], [9.75, 10.263, 17.437], [6.409, 2.844, 17.344], [7.889, 7.542, 23.484], [0.05, 5.549, 14.244], [5.823, 7.86, 16.39], [1.266, 7.547, 22.024], [8.335, 2.924, 19.074], [2.638, 0.544, 23.494], [2.477, 9.268, 19.316], [9.083, 8.293, 18.427], [3.935, 5.794, 23.121], [9.172, 0.179, 19.455], [6.518, 4.045, 22.018], [0.089, 1.704, 17.96], [10.329, 7.546, 23.548], [5.085, 4.044, 23.545], [2.641, 7.547, 23.496], [9.434, 0.997, 15.746], [0.936, 3.473, 19.816], [9.177, 9.294, 23.115], [2.674, 5.798, 21.539], [0.147, 2.296, 21.727], [5.393, 9.296, 21.728], [3.39, 9.362, 15.946], [9.179, 2.295, 23.116], [6.094, 2.413, 19.222], [9.873, 1.992, 19.822], [5.081, 0.545, 23.547], [0.448, 2.35, 16.048], [7.888, 0.547, 23.48], [10.328, 0.545, 23.544], [7.52, 8.501, 15.714], [7.215, 5.795, 17.756], [7.89, 4.047, 23.493], [6.495, 7.725, 19.853], [6.51, 0.546, 22.015], [7.921, 2.303, 21.532], [7.61, 9.359, 19.354], [0.15, 5.797, 21.732], [10.332, 4.043, 23.546], [1.375, 0.68, 19.977], [1.264, 0.546, 22.022], [9.179, 5.793, 23.118], [10.123, 5.483, 18.114], [4.281, 1.237, 15.717], [6.513, 7.546, 22.014], [1.296, 7.646, 19.835], [0.354, 7.306, 18.139], [3.167, 0.455, 18.128], [1.567, 0.604, 16.003], [2.673, 2.292, 21.541], [5.798, 6.023, 19.068], [5.395, 2.296, 21.727], [8.568, 4.431, 17.853], [6.277, 4.273, 19.916], [2.008, 4.774, 13.594], [7.256, 1.57, 15.784], [10.15, 6.947, 12.532], [6.866, 10.114, 14.604], [4.605, 9.854, 13.998], [1.264, 8.873, 15.188], [9.668, 8.833, 15.909], [8.159, 0.365, 12.589], [8.078, 7.077, 14.461], [5.772, 3.457, 14.731], [9.12, 3.582, 16.128], [1.724, 7.226, 16.609], [4.258, 3.682, 16.491], [1.727, 7.493, 13.411], [7.662, 2.401, 13.524], [0.991, 9.338, 17.907], [3.306, 5.318, 15.361], [2.127, 2.995, 17.045], [8.525, 4.951, 14.422], [3.609, 5.798, 12.498]]}, "run_times": ["melt and quench of 2 cells with the learned potential PET-MAD, 64 runs (164 atoms): 2,354 to 4,982 s each on 4 vCPUs (AMD EPYC, Intel Xeon).", "r²SCAN relaxation in VASP, 128 runs (164 atoms): 1,077 to 14,718 s each on 16 vCPUs (AMD EPYC, Intel Xeon).", "HSE06 single point in VASP, 4 runs (164 atoms): 1,086 to 1,858 s each on 16 vCPUs (AMD EPYC)."]}